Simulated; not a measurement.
{"formula": "Ba3GeO5", "space_group": "R3m", "property": "electronic permittivity and Born charges", "method": {"name": "HSE06 perturbation theory, with the ions held, on the structure from r²SCAN", "program": "dft", "known_error": "In our tests of HSE06 on 19 crystals without moments, the electronic permittivity was typically 2% from the measured one, and at worst 35% too low."}, "notes": ["The indices and the reflectance, at normal incidence, hold well below the gap and above the vibrations, and the polarisability is by Clausius and Mossotti's relation. A single permittivity is a mean over directions, and the single index and the reflectance follow from the mean electronic permittivity. The principal indices are listed lowest first, and the birefringence is their spread.", "Tensors have x along a and y in the plane of a and b, and a Born tensor is that of the atom at its site's listed position, with a row for each direction of the field. An element's sites are numbered in the structure's order.", "The remaining notes are on the crystal's structure and ground state.", "The gap in r²SCAN is typically 20 to 30% too narrow, by our tests."], "caution": "Some of these results are doubtful; see the notes after them.", "structure": {"cell": {"a": 7.97, "c": 28.651}, "sites": [["Ba", "9b", 0.1569, 0.8431, 0], ["Ba", "9b", 0.1709, 0.8291, 0.7739], ["Ba", "9b", 0.1718, 0.8282, 0.5516], ["Ge", "3a", 0, 0, 0.226], ["Ge", "3a", 0, 0, 0.443], ["Ge", "3a", 0, 0, 0.6618], ["O", "3a", 0, 0, 0.0584], ["O", "3a", 0, 0, 0.288], ["O", "3a", 0, 0, 0.5042], ["O", "3a", 0, 0, 0.6004], ["O", "3a", 0, 0, 0.8185], ["O", "3a", 0, 0, 0.9421], ["O", "9b", 0.1208, 0.8792, 0.6819], ["O", "9b", 0.2122, 0.7878, 0.0898], ["O", "9b", 0.2125, 0.7875, 0.872]], "relaxed_in": "r²SCAN", "starting_structure": "a calculated one from the Materials Project"}, "values": {"electronic_permittivity": 3.21, "refractive_index": 1.79, "principal_refractive_indices": [1.784, 1.795, 1.795], "birefringence": 0.01, "reflectance_below_the_gap": 0.08, "electronic_polarisability_Å3_per_formula_unit": 17.7, "electronic_permittivity_tensor": [[3.22, 0, 0], [0, 3.22, 0], [0, 0, 3.18]], "born_charges_e": [{"site": "Ba1", "mean": 2.6, "tensor": [[2.64, -0.08, 0], [-0.08, 2.55, 0], [-0.13, 0.08, 2.61]]}, {"site": "Ba2", "mean": 2.64, "tensor": [[2.63, -0.1, -0.42], [-0.1, 2.51, 0.24], [-0.4, 0.23, 2.78]]}, {"site": "Ba3", "mean": 2.65, "tensor": [[2.92, -0.21, 0.05], [-0.21, 2.69, -0.03], [0.06, -0.03, 2.35]]}, {"site": "Ge1", "mean": 3.12, "tensor": [[3.18, 0, 0], [0, 3.18, 0], [0, 0, 2.99]]}, {"site": "Ge2", "mean": 3.16, "tensor": [[3.22, 0, 0], [0, 3.22, 0], [0, 0, 3.03]]}, {"site": "Ge3", "mean": 3.15, "tensor": [[3.24, 0, 0], [0, 3.24, 0], [0, 0, 2.97]]}, {"site": "O1", "mean": -2.67, "tensor": [[-2.68, 0, 0], [0, -2.68, 0], [0, 0, -2.64]]}, {"site": "O2", "mean": -2.12, "tensor": [[-1.87, 0, 0], [0, -1.87, 0], [0, 0, -2.61]]}, {"site": "O3", "mean": -2.15, "tensor": [[-1.89, 0, 0], [0, -1.89, 0], [0, 0, -2.66]]}, {"site": "O4", "mean": -2.1, "tensor": [[-1.85, 0, 0], [0, -1.85, 0], [0, 0, -2.61]]}, {"site": "O5", "mean": -2.58, "tensor": [[-2.59, 0, 0], [0, -2.59, 0], [0, 0, -2.56]]}, {"site": "O6", "mean": -2.48, "tensor": [[-2.38, 0, 0], [0, -2.38, 0], [0, 0, -2.69]]}, {"site": "O7", "mean": -2.11, "tensor": [[-2.55, 0.53, -0.23], [0.53, -1.94, 0.13], [-0.29, 0.17, -1.84]]}, {"site": "O8", "mean": -2.11, "tensor": [[-2.5, 0.43, -0.37], [0.43, -2.0, 0.22], [-0.32, 0.19, -1.84]]}, {"site": "O9", "mean": -2.11, "tensor": [[-2.53, 0.48, -0.21], [0.48, -1.98, 0.12], [-0.24, 0.14, -1.81]]}]}, "measured": ["Measured on Ba3GeO5 (tetragonal): refractive index 1.91 (at 589 nm, greatest principal value)."], "ground_state": {"method": "r²SCAN", "program": "dft", "energy_above_hull_meV_per_atom": 60, "magnetic_order": "none"}, "notes_on_the_results": {"notes": ["The structure's stability wasn't tested in HSE06. In r²SCAN a vibration at Γ is imaginary, at 47i cm⁻¹.", "The remaining notes are on the crystal's structure and ground state.", "The crystal lies 60 meV per atom above another structure of this formula, one from the Materials Project in space group P4/ncc."]}, "run_times": {"this_property": ["HSE06 single point (27 atoms, 2×2×2 k-mesh): 33 s on 16 vCPUs (Intel Xeon).", "HSE06 DFPT permittivity and Born charges with their ground state (27 atoms, 2×2×2 k-mesh, further k-points of its own for the field's response): 75 s on 32 vCPUs (Intel Xeon).", "Together these used 49 vCPU-minutes."]}}